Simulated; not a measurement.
{"formula": "Ca2La3Ge3", "space_group": "P6_3/mcm", "property": "Bader charges", "method": {"name": "r²SCAN, with Bader's analysis of the density", "program": "our DFT code", "known_error": "In our tests on over 100 crystals, our DFT code's and VASP's mean charges of an element differed by 0.01 e in the median, and by about 0.3 e at most, in perchlorates, where our DFT code's match a calculation with all the electrons."}, "notes": ["A Bader charge is not an oxidation state: in a salt it's usually smaller, and in an alloy it also counts how the atoms share the space.", "Our own script averages the atoms' charges, and gives any maximum of the density on a bond between two like atoms of a non-metal or metalloid to those atoms.", "Electrons between the atoms, as in an electride, count as an atom's unless the density has a maximum there."], "caution": "The crystal's structure or ground state is in some doubt; see the notes after the results.", "structure": {"cell": {"a": 8.986, "c": 6.719}, "sites": [["Ca", "4d", "1/3", "2/3", 0], ["La", "6g", 0.2706, 0, 0.25], ["Ge", "6g", 0.621, 0, 0.25]], "relaxed_in": "r²SCAN", "starting_structure": "a calculated one from the Alexandria database"}, "values": {"mean_charges_e": {"Ca": 1.31, "La": 1.27, "Ge": -2.13}, "mean_basin_volumes_Å3": {"Ca": 15.3, "La": 28.3, "Ge": 39.5}, "electrons_outside_the_atoms_per_formula_unit": 0.04}, "ground_state": {"method": "r²SCAN", "program": "our DFT code", "energy_above_hull_meV_per_atom": 0, "magnetic_order": "antiferromagnetic"}, "notes_on_the_results": {"notes": ["The density has maxima away from the nuclei, whose 0.04 electrons per formula unit belong to no atom.", "The remaining notes are on the crystal's structure and ground state.", "Only some starts reach its moments, and DFT often gives such a metal moments that the real one lacks, so this one's may not be real."]}, "run_times": {"this_property": ["Our DFT code, r²SCAN single point with Bader charges (32 atoms, 144 k-points, spin-polarised): 3.6 min on 16 vCPUs (AMD EPYC)."]}}